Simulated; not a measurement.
{"formula": "CsCaH2F", "space_group": "P4/mmm", "property": "relaxed structure and formation energy", "method": {"name": "r²SCAN", "program": "dft", "known_error": "On compounds other than oxides and halides in our tests, it missed measured formation enthalpies by 0.06 eV per atom and volumes by 1.6% on average. Its competing phases and elements may have used any of our builds. Put on one zero, their energies agreed within 0.13 meV per atom in nine of ten, but about one magnetic run in fifty ended in another state."}, "notes": ["A learned potential took the relaxation's first steps, and DFT finished it. No distortion of lower symmetry was looked for, except any that an order of spins or orbitals brings, so the crystal may be unstable against one.", "The hull is built from a list of measured and predicted phases of these elements, in the same method. Most of those were relaxed by a learned potential and then loosely by DFT, which in a few left the potential's cell as it was.", "The formation energy leaves out zero-point energy, which matters with so much hydrogen.", "The formation energy is relative to bcc Cs, fcc Ca, H₂ molecules and F₂ molecules.", "Our list of phases has no other structure of this formula, so none was compared.", "The gap in r²SCAN is typically 20 to 30% too narrow, by our tests."], "values": {"formation_energy_eV_per_atom": -1.585, "energy_above_hull_meV_per_atom": 6, "cohesive_energy_eV_per_atom": 3.25, "band_gap_eV": 3.54, "gap_is_direct": true, "least_direct_gap_eV": 3.54, "density_g_per_cm3": 3.39, "volume_Å3_per_atom": 19.02, "magnetic_order": "none", "dimensions_of_bonding": 3, "is_polar": false, "nearest_neighbours_Å": {"Ca–F": 2.26, "Ca–H": 2.29, "Cs–H": 3.22}, "neighbours": {"Cs": "8 H at 3.22 Å and 4 F at 3.24 Å [CsH₈F₄ cuboctahedron]", "Ca": "2 F at 2.26 Å (F–Ca–F 180°) and 4 H at 2.29 Å [CaF₂H₄ octahedron]", "H": "2 Ca at 2.29 Å (180° apart) and 4 Cs at 3.22 Å", "F": "2 Ca at 2.26 Å (180° apart) and 4 Cs at 3.24 Å"}, "shortest_distances_of_other_pairs_Å": {"Cs–Ca": 3.95}, "lowest_mixture_of_other_formulas": [{"formula": "Cs2CaH2F2", "space_group": "I4/mmm", "share_of_atoms": 0.7, "formation_energy_eV_per_atom": -1.984, "structure_is_from": "OQMD"}, {"formula": "CaH2", "space_group": "Pnma", "share_of_atoms": 0.3, "formation_energy_eV_per_atom": -0.673, "structure_is_from": "the Materials Project"}], "energy_above_that_mixture_meV_per_atom": 6}, "structure": {"cell": {"a": 4.587, "c": 4.519}, "sites": [["Cs", "1a", 0, 0, 0], ["Ca", "1d", 0.5, 0.5, 0.5], ["H", "2e", 0, 0.5, 0.5], ["F", "1c", 0.5, 0.5, 0]], "relaxed_in": "r²SCAN", "before_relaxation": {"source": "a calculated one from the Alexandria database", "space_group": "P4/mmm", "cell": {"a": 4.624, "c": 4.562}, "sites": [["Cs", "1a", 0, 0, 0], ["Ca", "1d", 0.5, 0.5, 0.5], ["H", "2e", 0, 0.5, 0.5], ["F", "1c", 0.5, 0.5, 0]]}}, "notes_on_the_results": {"notes": ["Through its 4 H and 2 F, Ca shares corners with 6 Ca (Ca–F/H–Ca 180°). That count leaves out Cs.", "No moments survive from a start with parallel spins.", "The band gap is direct, at M."]}, "run_times": {"relaxation_and_ground_state": ["The learned potential PET-MAD, first guess at the structure, which DFT may not use (5 atoms): 10 s on 4 vCPUs (AMD EPYC).", "r²SCAN single point, 2 runs (5 atoms): 4 s (5×5×5 k-mesh, spin-polarised) and 5 s (392 k-points) on 4 vCPUs (Intel Xeon).", "r²SCAN relaxation (5 atoms, 5×5×5 k-mesh, 4 steps): 6 s on 4 vCPUs (Intel Xeon).", "r²SCAN single point with band energies, 3 runs (5 atoms, 5×5×5 k-mesh): from 4 s (bands at 17 k-points) to 5 s (bands at 89 k-points) on 4 vCPUs (Intel Xeon), summing to 13 s.", "Together these used 2.5 vCPU-minutes."]}}